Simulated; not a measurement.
{"formula": "Ni3TeO8", "space_group": "P2", "property": "plasma frequency and Fermi velocity", "method": {"name": "r²SCAN+U (U = 2.4 eV on Ni)", "program": "The DFT code and BoltzTraP2 26.3.1", "known_error": "In our tests on 28 metals, its plasma frequencies missed the measured ones by 13% in the median and were mostly too high, most of all in the magnets Fe and FeSn, at 1.7 and 2.6 times the measured."}, "notes": ["BoltzTraP2 interpolated the bands from 2341 irreducible k-points. The sums over the Fermi surface are at 300 K, without spin–orbit coupling, averaged over magnetic domains. The plasma frequency is Drude's, unscreened. All electrons are taken to have one mean free path λ, which isn't calculated. Correlations that make electrons heavier are left out.", "These figures depend on the U, and this method can leave a real Mott insulator metallic.", "These are the figures of the magnetic order that is given, and can change much with that order.", "The remaining notes are on the crystal's structure and ground state.", "r²SCAN+U can choose the wrong magnetic order, or give one to a crystal that really has none."], "caution": "Some of these results are doubtful; see the notes after them.", "values": {"plasma_frequency_eV": 0.45, "rms_fermi_velocity_1e5_m_per_s": 1.83, "resistivity_times_mean_free_path_1e-16_ohm_m2": 481, "lowest_plasma_frequency_eV": 0.38, "highest_plasma_frequency_eV": 0.5, "resistivity_times_mean_free_path_along_best_axis_1e-16_ohm_m2": 402, "resistivity_times_mean_free_path_along_worst_axis_1e-16_ohm_m2": 603, "spin_polarisation_of_current_percent": 100}, "structure": {"cell": {"a": 4.387, "b": 5.507, "c": 4.896, "beta": 88.59}, "sites": [["Ni", "1a", 0, 0, 0], ["Ni", "1b", 0, 0.6995, 0.5], ["Ni", "1c", 0.5, 0.4983, 0], ["Te", "1d", 0.5, 0.2052, 0.5], ["O", "2e", 0.2298, 0.7283, 0.1633], ["O", "2e", 0.2457, 0.9633, 0.6662], ["O", "2e", 0.2658, 0.2458, 0.1754], ["O", "2e", 0.2698, 0.4631, 0.6821]], "relaxed_in": "r²SCAN+U (U = 2.4 eV on Ni)", "starting_structure": "a calculated one from the Alexandria database"}, "ground_state": {"method": "r²SCAN+U", "program": "dft", "energy_above_hull_meV_per_atom": 165, "magnetic_order": "ferromagnetic"}, "notes_on_the_results": {"notes": ["The plasma frequency is 0.50 eV along b, 0.45 at 17° from [10−1] and 0.38 at 23° from [101], with a root mean square of 0.45.", "The resistivity times λ is 402 × 10⁻¹⁶ Ω m² along b, 480 at 18° from [10−1] and 603 at 23° from a, with a harmonic mean of 481.", "The mean plasma frequency is 0.45 eV for the majority spin and 0.01 eV for the minority spin, which add in squares. In these sums the two spins have 0.02 and 0.00 states per eV and atom. With one relaxation time, the current's spin polarisation is 100%, in favour of the majority spin.", "In this method it has few carriers, whose number rests on a slight overlap of the bands, so these figures are only rough.", "The remaining notes are on the crystal's structure and ground state.", "The gap depends on the magnetic order: on the k-points of the final runs in r²SCAN+U, an order with opposed spins at +5.9 meV per Ni has a gap of about 0.3 eV, where the given order has none.", "A distortion to a lower symmetry strains the crystal by up to 1.5% and shifts atoms by up to 0.07 Å, which is averaged out in the structure that is given.", "The crystal comes out as a metal with its U, which suits insulators: a U favours moments, and an order of charges or orbitals that would open a gap can be missed."]}, "run_times": {"this_property": ["r²SCAN+U single point with band energies, 9 runs (12 atoms, 720 k-points, spin-polarised): from 75 s (bands at 433 k-points) to 2.2 min (bands at 320 k-points) on 16 vCPUs (AMD EPYC), summing to 14 min.", "BoltzTraP2, band interpolation and Boltzmann transport, 3 runs (12 atoms, 7 bands): from 5 s (316 irreducible k-points) to 28 s (2,341 irreducible k-points) on 4 vCPUs (AMD EPYC), summing to 40 s.", "Together these used 3.8 vCPU-hours."]}}